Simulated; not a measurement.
{"formula": "Cu3VS4", "space_group": "P-43m", "property": "dielectric response", "method": {"name": "r²SCAN perturbation theory, at 0 K", "program": "dft"}, "notes": ["In our tests on crystals that have gaps under 1.5 eV and no Pb or Bi, the electronic permittivity was up to 40% off.", "Our six compounds of Cu had electronic permittivities 15 to 38% too high.", "The indices and the reflectance, at normal incidence, hold well below the gap and above the vibrations, and the polarisability is by Clausius and Mossotti's relation.", "Tensors have x along a and y in the plane of a and b, and a Born tensor is that of the atom at its site's listed position, with a row for each direction of the field.", "The listed frequencies are harmonic, at Γ and transverse, with each degenerate set given once. Stability away from Γ wasn't calculated.", "The static permittivity is for a cell that keeps its shape, so it leaves out any part from a piezoelectric strain.", "The remaining notes are on the crystal's structure and ground state.", "r²SCAN puts Cu's and Ag's filled d levels too high, so such a compound's gap is typically 0.6 to 1.1 eV too narrow, and can close."], "caution": "Some of these results are doubtful; see the notes after them.", "structure": {"cell": {"a": 5.375}, "sites": [["Cu", "3c", 0, 0.5, 0.5], ["V", "1b", 0.5, 0.5, 0.5], ["S", "4e", 0.2632, 0.2632, 0.2632]], "relaxed_in": "r²SCAN", "starting_structure": "a measured one from the Crystallography Open Database"}, "values": {"static_permittivity": 7.19, "electronic_permittivity": 6.84, "ionic_permittivity": 0.35, "refractive_index": 2.61, "principal_refractive_indices": [2.615, 2.615, 2.615], "birefringence": 0.0, "reflectance_below_the_gap": 0.2, "electronic_polarisability_Å3_per_formula_unit": 24.5, "static_permittivity_tensor": [[7.19, 0, 0], [0, 7.19, 0], [0, 0, 7.19]], "electronic_permittivity_tensor": [[6.84, 0, 0], [0, 6.84, 0], [0, 0, 6.84]], "born_charges_e": [{"site": "Cu", "mean": 0.16, "tensor": [[-0.16, 0, 0], [0, 0.33, 0], [0, 0, 0.33]]}, {"site": "V", "mean": 1.56}, {"site": "S", "mean": -0.51, "tensor": [[-0.51, -0.62, -0.62], [-0.62, -0.51, -0.62], [-0.62, -0.62, -0.51]]}], "infrared_active_frequencies_cm-1": [158, 211, 292, 451], "permittivity_that_each_adds": [0.0, 0.07, 0.03, 0.25], "other_optical_frequencies_cm-1": [93, 270, 312, 396], "highest_polar_longitudinal_frequency_cm-1": 459}, "ground_state": {"method": "r²SCAN", "program": "dft", "energy_above_hull_meV_per_atom": 0, "magnetic_order": "none"}, "notes_on_the_results": {"notes": ["The k-mesh may be coarse for the vibrations. It wasn't refined further, since a small error in their forces would change the static permittivity by under 4%.", "Of the 0.35 that the ions add to the mean permittivity, 0.25 comes from the vibration at 451 cm⁻¹ (kinetic energy 51% V and 47% S), 0.07 from that at 211 cm⁻¹ (40% Cu, 34% S and 26% V) and 0.03 from that at 292 cm⁻¹ (83% S and 15% Cu). The polar vibrations' mean frequency, weighted by what each adds and taken over inverse squares, is 333 cm⁻¹.", "The lowest optical vibration's kinetic energy is 85% Cu and 15% S, and the highest one's 51% V and 47% S."], "on_the_method": {"known_error": "In our tests against measurements, in r²SCAN, electronic permittivities over 5, in transition metals' compounds, were typically 16% too high (12 crystals), and static ones under 20 in those compounds were 13% off (10, mostly measured at room temperature)."}}, "run_times": {"this_property": ["r²SCAN DFPT Γ-point phonons, permittivity and Born charges with their ground state (8 atoms, 5×5×5 k-mesh, 5×5×5 k-mesh for the density and further k-points of its own for the field's response): 19 s on 16 vCPUs (AMD EPYC)."]}}